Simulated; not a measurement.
{"subject": "Diffusion of Ni in place of Al, with one Al vacancy, along the Σ3 (111)[1-10] symmetric tilt boundary of RhAl (CsCl type)", "series": ["Vacancies, alone or with a guest, diffusing along the Σ3 (111)[1-10] symmetric tilt boundary of RhAl (CsCl type), in which the moving element changes", "Diffusion of Ni in place of Al, with one Al vacancy, along grain boundaries of RhAl (CsCl type), in which the boundary changes"], "method": "Plane-wave PAW r²SCAN, at a cutoff of 480 eV, with no spin–orbit coupling, zero-point energy, tunnelling or entropy. The periodic cell has 112 sites and one defect, 8.4 Å from its images. Its size is fixed, as are the atoms at its second boundary, 12.4 Å away. The perfect crystal's cell has 128 sites, and meshes that are about as dense. The perfect crystal's lowest form was also relaxed in r²SCAN in a cell of 432 sites. That changes its lowest energy by -0.16 eV in r²SCAN, and the segregation energies count from there. PBEsol and RPBE take r²SCAN's change. The perfect crystal's barriers are still the smaller cell's. A learned potential proposed the defect's forms and the hops between them, some of several atoms at once, within about 4.5 Å of the boundary. An optimiser of ours then relaxed on r²SCAN's forces the forms that might be lowest, and the forms and saddles of the lowest routes, aiming at 0.03 eV/Å, on 6 k-points and with a Gaussian smearing of 0.25 eV. It passed by those of the host's hops that the potential, corrected by the case's DFT results, put about 0.3 eV or more under their route's top. Hops in which atoms pass from site to site in a ring round the cell, or that take an antisite about half its width from the rest of the defect, were left out. Each relaxed hop was traced from end to end, in steps that move no atom by more than about 1 Å, so a short one may have no points but its ends and its top. No frequencies were calculated. Each energy is a single point on 39 k-points, with a search for lower electronic states, extrapolated from a smearing of 0.15 eV. There the program solves a few k-points and interpolates to the rest, and the search's trials take a coarser mesh. The other methods are such single points on r²SCAN's deciding structures, on 39 k-points, scaled to their own volume of RhAl: PBEsol (360 eV, lengths × 0.9977) and RPBE (360 eV, lengths × 1.0142). Lengths, charges and moments are r²SCAN's. A route is a chain of hops that carries Ni on without end, at least partly along the named direction, and its migration barrier is its highest point over that defect's lowest form. A guest and its vacancy or extra atom travel together, within about half the cell's width, so routes on which they part are left out. Of the host's atoms only Al was sent from site to site, so forms and routes with antisites weren't sought, though any that turned up count. They could raise or lower the barrier. Each migration barrier counts from the lowest state in its own cell, so where the boundary binds the mover it can have a higher one than the crystal and still carry more.", "known_errors": "In random cases without a gap, a second search, twice as hard and on another potential, changed the easiest direction's value by 0.03 eV on average (2% of the mean value), and by over 0.1 eV in 4 of 32, and the other direction's by 0.02 eV on average (1% of the mean value), and by over 0.1 eV in 3 of 32. In tests, mostly of metals' grain boundaries, a new search in a cell of about twice the area changed the easiest direction's value by 0.15 eV on average (8% of the mean value), and by over 0.1 eV in 7 of 12, and the other direction's by 0.13 eV on average (6% of the mean value), and by over 0.1 eV in 3 of 11. One ordered boundary or interface at 0 K isn't a real one, which is more disordered and has many routes. ", "lab_check": "Too few measurements could be compared to pass or fail our migration barriers in conducting compounds. The mean error of r²SCAN was 1.56 eV for 3 loosely measured activation energies of guests in films of TiN (205% of their size, with all of ours too high). Such measurements disagree widely, and a film may have open gaps between its grains.", "clean_boundary": {"method": "r²SCAN", "crystal": "CsCl type", "sigma": 3, "disorientation_deg": 60.0, "energy_J_m2": 1.667, "excess_volume_A": 0.4, "work_of_separation_J_m2": 3.26, "roomiest_hole_radius_A": 2.08, "roomiest_hole_radius_in_the_bulk_A": 1.67, "repeat_in_coincidence_cells": 1, "found_by": "A search of 989 trials on interatomic potentials, ranked by the learned PET-MAD, varied the grains' slide, the boundary's number of atoms and its repeat, at the crystal's composition. r²SCAN relaxed the lowest candidates, and this is the lowest of those that ended soundly, or the simplest that ties with it."}, "in_the_perfect_crystal": [{"defect": "Ni in place of Al, with one Al vacancy", "searched": {"PET-MAD": {"starts": 20, "forms": 5, "paths": 6}, "r²SCAN": {"forms": 5, "paths": 1}}, "forms": [{"form": "A", "Ni": {"neighbours_A": {"Rh": [2.59, 2.6, 2.6, 2.6, 2.6, 2.6, 2.6, 2.6], "Al": [2.93, 2.93, 2.93, 2.94, 2.95, 2.95]}, "next_atom_beyond_those_A": 4.2, "Voronoi_volume_A3": 13.3, "from_the_nearest_Al_site_A": 0.0, "Bader_charge_e": 0.16, "moment_muB": 0.82}, "emptiest_Al_site_before_it_was_emptied": {"neighbours_A": {"Rh": [2.58, 2.58, 2.58, 2.58, 2.58, 2.58, 2.58, 2.58], "Al": [2.98, 2.98, 2.98, 2.98, 2.98, 2.98]}, "next_atom_beyond_those_A": 4.21, "Voronoi_volume_A3": 13.2}, "nearest_atom_to_that_site_now_A": 2.58, "Ni_to_that_A": 6.66, "over_the_lowest_form_eV": {"r²SCAN": 0.0}}, {"form": "B", "Ni": {"neighbours_A": {"Rh": [2.57, 2.59, 2.6, 2.6, 2.61, 2.61, 2.61, 2.62], "Al": [2.92, 2.92, 2.92, 2.95, 2.95, 2.95]}, "next_atom_beyond_those_A": 4.19, "Voronoi_volume_A3": 13.3, "from_the_nearest_Al_site_A": 0.03, "Bader_charge_e": 0.17, "moment_muB": 0.85}, "emptiest_Al_site_before_it_was_emptied": {"neighbours_A": {"Rh": [2.58, 2.58, 2.58, 2.58, 2.58, 2.58, 2.58, 2.58], "Al": [2.98, 2.98, 2.98, 2.98, 2.98, 2.98]}, "next_atom_beyond_those_A": 4.21, "Voronoi_volume_A3": 13.2}, "nearest_atom_to_that_site_now_A": 2.56, "Ni_to_that_A": 5.13, "over_the_lowest_form_eV": {"r²SCAN": 0.03}}, {"form": "C", "Ni": {"neighbours_A": {"Rh": [2.59, 2.59, 2.59, 2.59, 2.59, 2.59, 2.59, 2.59], "Al": [2.93, 2.93, 2.93, 2.93, 3.0, 3.0]}, "next_atom_beyond_those_A": 4.2, "Voronoi_volume_A3": 13.2, "from_the_nearest_Al_site_A": 0.0, "Bader_charge_e": 0.18, "moment_muB": 0.89}, "emptiest_Al_site_before_it_was_emptied": {"neighbours_A": {"Rh": [2.58, 2.58, 2.58, 2.58, 2.58, 2.58, 2.58, 2.58], "Al": [2.98, 2.98, 2.98, 2.98, 2.98, 2.98]}, "next_atom_beyond_those_A": 4.21, "Voronoi_volume_A3": 13.2}, "nearest_atom_to_that_site_now_A": 2.58, "Ni_to_that_A": 5.96, "over_the_lowest_form_eV": {"r²SCAN": 0.07}}, {"form": "D", "Ni": {"neighbours_A": {"Rh": [2.57, 2.57, 2.57, 2.58, 2.61, 2.61, 2.61, 2.61], "Al": [2.92, 2.92, 2.92, 2.92, 2.97]}, "next_atom_beyond_those_A": 4.15, "Voronoi_volume_A3": 13.5, "from_the_nearest_Al_site_A": 0.03, "Bader_charge_e": 0.18, "moment_muB": 0.95}, "emptiest_Al_site_before_it_was_emptied": {"neighbours_A": {"Rh": [2.58, 2.58, 2.58, 2.58, 2.58, 2.58, 2.58, 2.58], "Al": [2.98, 2.98, 2.98, 2.98, 2.98, 2.98]}, "next_atom_beyond_those_A": 4.21, "Voronoi_volume_A3": 13.2}, "nearest_atom_to_that_site_now_A": 2.57, "Ni_to_that_A": 2.95, "over_the_lowest_form_eV": {"r²SCAN": 0.23}}], "main_hops": [{"hop": 1, "between_forms": ["D", "D"], "atoms_that_move_A": [["Ni", 2.93]], "Ni_at_the_top": {"neighbours_A": {"Rh": [2.32, 2.33, 2.33, 2.33]}, "next_atom_beyond_those_A": 3.27, "Voronoi_volume_A3": 17.3, "Bader_charge_e": 0.3, "moment_muB": 1.13}, "top_over_its_two_ends_eV": {"r²SCAN": [2.48, 2.48]}, "top_over_the_lowest_form_eV": {"r²SCAN": 2.71}}], "lowest_route_in_any_direction": {"hops_in_a_repeat": 5, "repeat_A": 2.98, "highest_hop": 1, "migration_barrier_eV": {"r²SCAN": 2.71, "PBEsol": 3.02, "RPBE": 2.67}}}], "at_the_boundary": [{"defect": "Ni in place of Al, with one Al vacancy", "searched": {"PET-MAD": {"starts": 52, "forms": 33, "paths": 135}, "r²SCAN": {"forms": 4, "paths": 6, "further_tops_looked_at": 6}}, "forms": [{"form": "A", "Ni": {"height_A": 1.17, "neighbours_A": {"Al": [2.24, 2.75, 2.81, 2.81], "Rh": [2.49, 2.56, 2.56, 2.56, 2.69, 2.69, 2.76]}, "next_atom_beyond_those_A": 3.85, "Voronoi_volume_A3": 13.1, "from_the_nearest_Al_site_A": 0.06, "moment_muB": 0.88}, "emptiest_Al_site_before_it_was_emptied": {"height_A": 1.22, "neighbours_A": {"Al": [2.45, 2.85, 2.85, 2.85], "Rh": [2.46, 2.53, 2.53, 2.53, 2.72, 2.72, 2.72]}, "next_atom_beyond_those_A": 3.99, "Voronoi_volume_A3": 13.6}, "nearest_atom_to_that_site_now_A": 1.25, "Ni_to_that_A": 4.21, "host_atoms_well_off_their_sites": 1, "over_the_lowest_form_eV": {"r²SCAN": 0.0}}, {"form": "B", "Ni": {"height_A": 0.1, "neighbours_A": {"Rh": [2.22, 2.3, 2.31], "Al": [2.39, 2.43]}, "next_atom_beyond_those_A": 2.79, "Voronoi_volume_A3": 13.4, "from_the_nearest_Al_site_A": 2.43, "moment_muB": 0.45}, "emptiest_Al_site_before_it_was_emptied": {"height_A": 1.22, "neighbours_A": {"Al": [2.45, 2.85, 2.85, 2.85], "Rh": [2.46, 2.53, 2.53, 2.53, 2.72, 2.72, 2.72]}, "next_atom_beyond_those_A": 3.99, "Voronoi_volume_A3": 13.6}, "nearest_atom_to_that_site_now_A": 1.77, "Ni_to_that_A": 2.43, "over_the_lowest_form_eV": {"r²SCAN": 2.09}}], "main_hops": [{"hop": 1, "between_forms": ["A", "B"], "atoms_that_move_A": [["Ni", 2.41]], "Ni_at_the_top": {"height_A": 0.39, "neighbours_A": {"Rh": [2.21, 2.38, 2.48, 2.49], "Al": [2.23]}, "next_atom_beyond_those_A": 2.91, "Voronoi_volume_A3": 14.5, "moment_muB": 0.64}, "top_over_its_two_ends_eV": {"r²SCAN": [2.28, 0.19]}, "top_over_the_lowest_form_eV": {"r²SCAN": 2.28}}], "lowest_route_along_[1-10]": {"hops_in_a_repeat": 8, "repeat_A": {"[1-10]": 2.1, "[11-2]": 3.65}, "highest_hop": 1, "migration_barrier_eV": {"r²SCAN": 2.28, "PBEsol": 2.2, "RPBE": 1.95}}, "lowest_route_along_[11-2]": {"hops_in_a_repeat": 8, "repeat_A": {"[1-10]": 2.1, "[11-2]": 3.65}, "highest_hop": 1, "migration_barrier_eV": {"r²SCAN": 2.28, "PBEsol": 2.2, "RPBE": 1.95}}}], "result": {"in the perfect crystal": {"migration_barrier_eV": {"r²SCAN": 2.71, "PBEsol": 3.02, "RPBE": 2.67}}, "along [1-10]": {"migration_barrier_eV": {"r²SCAN": 2.28, "PBEsol": 2.2, "RPBE": 1.95}}, "along [11-2]": {"migration_barrier_eV": {"r²SCAN": 2.28, "PBEsol": 2.2, "RPBE": 1.95}}, "segregation_energy_eV_negative_if_bound": {"r²SCAN": -0.8, "PBEsol": -0.95, "RPBE": -0.67}, "easiest_top_over_the_lowest_state_in_the_perfect_crystal_eV": {"r²SCAN": 1.48, "PBEsol": 1.26, "RPBE": 1.28}, "easiest_direction_less_the_perfect_crystal_eV": {"r²SCAN": -0.43, "PBEsol": -0.82, "RPBE": -0.72}, "agreement": "The methods agree on the sign. In r²SCAN, PBEsol and RPBE the migration barrier is lower along the boundary. They span 0.39 eV, or 48% of the largest.", "with_the_segregation_energy_counted": {"about": "That difference plus the segregation energy is the change in the activation energy of the flux that this defect carries, while it's dilute and in equilibrium with the perfect crystal. A strongly bound one soon fills its sites, and then gains less. Another defect may carry more.", "easiest_direction_less_the_perfect_crystal_eV": {"r²SCAN": -1.23, "PBEsol": -1.76, "RPBE": -1.39}, "agreement": "The methods agree on the sign. In r²SCAN, PBEsol and RPBE that flux has a lower activation energy along the boundary. They span 0.53 eV, or 30% of the largest."}, "log10_rates": {"about": "The common logarithm of (kT/h) exp(−E/kT), per second, with that migration barrier as E. The prefactor is assumed, and entropies and correlation are left out, so it may be off by a few powers of ten. It's for a defect that is already there.", "at_100_C": {"easiest direction": {"r²SCAN": -17.9, "PBEsol": -16.8, "RPBE": -13.4, "spread": 4.5}, "perfect crystal": {"r²SCAN": -23.7, "PBEsol": -27.9, "RPBE": -23.2, "spread": 4.7}}, "at_400_C": {"easiest direction": {"r²SCAN": -3.9, "PBEsol": -3.3, "RPBE": -1.5, "spread": 2.4}, "perfect crystal": {"r²SCAN": -7.1, "PBEsol": -9.5, "RPBE": -6.8, "spread": 2.7}}}}, "structures": {"of": "Ni in place of Al, with one Al vacancy, at the boundary, relaxed in r²SCAN", "cell_A": [[8.4246, 0.0, 0.0], [4.2123, 7.2959, 0.0], [0.0, 0.0, 24.8671]], "boundary_at_z_A": 12.43, "symbols": "Rh Rh Rh Rh Rh Rh Rh Rh Rh Rh Rh Rh Al Al Al Al Al Al Al Al Rh Rh Rh Rh Rh Rh Rh Rh Rh Rh Rh Rh Rh Rh Rh Rh Rh Rh Rh Rh Rh Rh Rh Rh Rh Rh Rh Rh Rh Rh Rh Rh Rh Rh Rh Rh Rh Rh Rh Rh Rh Rh Rh Rh Al Al Al Al Al Al Al Al Al Al Al Al Al Al Al Al Al Al Al Al Al Al Al Al Al Al Al Al Al Al Al Al Al Al Al Al Al Al Al Al Al Al Al Al Al Al Ni", "lowest_form_A": [[2.11, 1.22, 0.0], [4.21, 2.43, 1.93], [4.21, 2.43, 22.93], [4.21, 4.86, 0.0], [6.32, 6.08, 1.93], [6.32, 6.08, 22.93], [6.32, 1.22, 0.0], [8.43, 2.43, 1.93], [8.43, 2.43, 22.93], [8.43, 4.86, 0.0], [10.53, 6.08, 1.93], [10.53, 6.08, 22.93], [0.0, 0.0, 1.22], [0.0, 0.0, 23.64], [2.11, 3.65, 1.22], [2.11, 3.65, 23.64], [4.21, 0.0, 1.22], [4.21, 0.0, 23.64], [6.32, 3.65, 1.22], [6.32, 3.65, 23.64], [0.0, 0.0, 3.7], [2.1, 1.22, 5.4], [4.21, 2.43, 7.12], [-0.0, 0.0, 8.77], [2.13, 1.28, 10.65], [4.34, 2.36, 12.45], [2.11, 1.26, 14.24], [0.01, -0.01, 16.03], [4.22, 2.43, 17.75], [2.11, 1.22, 19.46], [0.0, -0.0, 21.17], [2.1, 3.65, 3.7], [4.21, 4.86, 5.4], [6.32, 6.08, 7.12], [2.1, 3.65, 8.85], [4.16, 4.81, 10.65], [6.37, 6.05, 12.45], [4.18, 4.84, 14.24], [2.11, 3.64, 16.02], [6.32, 6.08, 17.74], [4.21, 4.86, 19.46], [2.11, 3.65, 21.16], [4.21, -0.0, 3.69], [6.32, 1.22, 5.39], [8.42, 2.44, 7.12], [4.2, -0.01, 8.79], [6.31, 1.22, 10.52], [8.3, 2.42, 12.44], [6.33, 1.21, 14.36], [4.21, -0.0, 16.07], [8.43, 2.42, 17.74], [6.32, 1.21, 19.48], [4.21, -0.0, 21.17], [6.32, 3.65, 3.69], [8.43, 4.86, 5.4], [10.52, 6.08, 7.12], [6.32, 3.66, 8.79], [8.46, 4.84, 10.59], [10.48, 6.19, 12.44], [8.46, 4.84, 14.27], [6.32, 3.65, 16.07], [10.54, 6.08, 17.74], [8.43, 4.86, 19.47], [6.32, 3.65, 21.17], [2.1, 1.22, 2.74], [4.21, 2.43, 4.51], [0.0, -0.0, 6.27], [2.1, 1.23, 8.06], [4.18, 2.45, 9.79], [0.01, -0.01, 13.51], [4.18, 2.45, 15.07], [2.11, 1.22, 16.82], [0.01, -0.0, 18.59], [4.21, 2.43, 20.35], [2.11, 1.22, 22.13], [4.21, 4.86, 2.74], [6.32, 6.08, 4.52], [2.1, 3.65, 6.31], [4.2, 4.86, 8.06], [6.26, 6.11, 9.85], [2.12, 3.64, 12.46], [6.32, 6.08, 15.06], [4.2, 4.86, 16.82], [2.11, 3.64, 18.56], [6.32, 6.08, 20.35], [4.21, 4.86, 22.13], [6.32, 1.22, 2.73], [8.43, 2.43, 4.51], [4.2, -0.0, 6.26], [6.31, 1.22, 8.01], [8.46, 2.41, 9.83], [4.21, -0.0, 11.22], [4.21, -0.01, 13.64], [8.46, 2.44, 15.06], [6.33, 1.21, 16.87], [4.21, -0.0, 18.61], [8.43, 2.43, 20.36], [6.32, 1.22, 22.14], [8.42, 4.86, 2.74], [10.53, 6.08, 4.51], [6.32, 3.65, 6.26], [8.43, 4.86, 8.04], [10.57, 6.06, 9.83], [6.32, 3.65, 11.22], [6.32, 3.64, 13.64], [10.54, 6.04, 15.06], [8.44, 4.85, 16.83], [6.32, 3.65, 18.61], [10.53, 6.08, 20.36], [8.43, 4.86, 22.13], [0.0, -0.0, 11.27]], "top_of_the_easiest_route_A": [[2.11, 1.22, 0.0], [4.21, 2.43, 1.93], [4.21, 2.43, 22.93], [4.21, 4.86, 0.0], [6.32, 6.08, 1.93], [6.32, 6.08, 22.93], [6.32, 1.22, 0.0], [8.43, 2.43, 1.93], [8.43, 2.43, 22.93], [8.43, 4.86, 0.0], [10.53, 6.08, 1.93], [10.53, 6.08, 22.93], [0.0, 0.0, 1.22], [0.0, 0.0, 23.64], [2.11, 3.65, 1.22], [2.11, 3.65, 23.64], [4.21, 0.0, 1.22], [4.21, 0.0, 23.64], [6.32, 3.65, 1.22], [6.32, 3.65, 23.64], [0.0, -0.02, 3.69], [2.11, 1.18, 5.39], [4.22, 2.36, 7.1], [0.0, -0.08, 8.84], [2.08, 1.19, 10.65], [4.31, 2.44, 12.46], [2.08, 1.36, 14.27], [-0.0, 0.07, 16.02], [4.21, 2.48, 17.77], [2.1, 1.26, 19.48], [-0.0, 0.02, 21.18], [2.11, 3.63, 3.69], [4.22, 4.83, 5.35], [6.34, 6.03, 7.1], [2.09, 3.57, 8.79], [4.22, 4.59, 10.21], [6.51, 6.09, 12.52], [4.18, 4.92, 14.34], [2.1, 3.72, 16.05], [6.31, 6.14, 17.76], [4.2, 4.9, 19.49], [2.1, 3.67, 21.17], [4.21, -0.02, 3.68], [6.32, 1.17, 5.38], [8.43, 2.36, 7.09], [4.22, -0.08, 8.78], [6.35, 1.15, 10.58], [8.28, 2.63, 12.48], [6.31, 1.29, 14.37], [4.2, 0.08, 16.11], [8.42, 2.48, 17.77], [6.32, 1.25, 19.49], [4.21, 0.02, 21.18], [6.32, 3.63, 3.68], [8.43, 4.82, 5.38], [10.53, 6.03, 7.1], [6.38, 3.56, 8.74], [8.45, 4.82, 10.58], [10.22, 6.23, 12.54], [8.44, 4.92, 14.36], [6.3, 3.71, 16.11], [10.53, 6.14, 17.77], [8.42, 4.9, 19.48], [6.32, 3.67, 21.18], [2.11, 1.21, 2.74], [4.21, 2.4, 4.5], [0.01, -0.04, 6.3], [2.09, 1.16, 8.06], [4.18, 2.25, 9.76], [0.01, 0.33, 13.33], [4.18, 2.53, 15.1], [2.09, 1.29, 16.85], [-0.0, 0.05, 18.59], [4.21, 2.46, 20.37], [2.1, 1.23, 22.14], [4.21, 4.86, 2.71], [6.32, 6.05, 4.51], [2.1, 3.59, 6.28], [4.22, 4.82, 7.85], [6.28, 6.06, 9.84], [2.11, 3.71, 12.79], [6.3, 6.16, 15.1], [4.2, 4.93, 16.88], [2.1, 3.69, 18.58], [6.31, 6.11, 20.36], [4.21, 4.87, 22.14], [6.32, 1.2, 2.73], [8.43, 2.4, 4.51], [4.22, -0.04, 6.24], [6.34, 1.14, 8.03], [8.46, 2.37, 9.82], [4.18, -0.01, 11.23], [4.16, 0.14, 13.68], [8.43, 2.53, 15.11], [6.32, 1.27, 16.88], [4.2, 0.05, 18.63], [8.42, 2.46, 20.37], [6.32, 1.23, 22.14], [8.43, 4.85, 2.73], [10.53, 6.05, 4.51], [6.33, 3.6, 6.23], [8.45, 4.79, 8.02], [10.58, 6.0, 9.87], [6.3, 3.61, 11.19], [6.3, 3.74, 13.65], [10.53, 6.13, 15.11], [8.42, 4.92, 16.87], [6.31, 3.7, 18.63], [10.53, 6.11, 20.37], [8.42, 4.87, 22.14], [-0.13, -1.48, 12.04]]}, "run_times": ["search for forms and paths on the learned potential PET-MAD (111 atoms): 908 s on 16 vCPUs (AMD EPYC).", "r²SCAN relaxations of forms, paths and saddles in the DFT code, 9 runs (111 atoms): 26 to 113 s each on one H100.", "force constants on the learned potential PET-MAD, from which DFT's optimiser starts, 6 runs (111 atoms): 25 to 69 s each on 8 vCPUs (AMD EPYC, Intel Xeon).", "search for forms and paths on the learned potential PET-MAD, 12 runs (111 to 127 atoms): 2 to 261 s each on 8 vCPUs (AMD EPYC, Intel Xeon).", "r²SCAN single point, with a search for lower electronic states, in the DFT code, 13 runs (111 to 432 atoms): 29 to 285 s each on one H100.", "PBEsol stresses of the perfect crystal, for its lattice, in the DFT code (2 atoms): 10 s on 16 vCPUs (AMD EPYC).", "PBEsol single point, with a search for lower electronic states, in the DFT code, 5 runs (111 to 127 atoms): 19 to 23 s each on one H100.", "RPBE stresses of the perfect crystal, for its lattice, in the DFT code (2 atoms): 8 s on 16 vCPUs (AMD EPYC).", "RPBE single point, with a search for lower electronic states, in the DFT code, 5 runs (111 to 127 atoms): 27 to 41 s each on one H100.", "PBEsol single point, with a search for lower electronic states, in the DFT code (112 atoms): 338 s on 8 vCPUs (Intel Xeon).", "RPBE single point, with a search for lower electronic states, in the DFT code (112 atoms): 334 s on 8 vCPUs (AMD EPYC).", "r²SCAN relaxations of forms, paths and saddles in the DFT code, 5 runs (127 atoms): 756 to 4,004 s each on 8 vCPUs (AMD EPYC 9755).", "PBEsol single point, with a search for lower electronic states, in the DFT code (128 atoms): 87 s on 16 vCPUs (AMD EPYC).", "RPBE single point, with a search for lower electronic states, in the DFT code (128 atoms): 80 s on 16 vCPUs (AMD EPYC).", "r²SCAN relaxation (127 atoms): 610 s on 8 vCPUs (AMD EPYC 9755).", "r²SCAN relaxation (431 atoms): 61 s on one H100."]}